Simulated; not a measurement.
{"formula": "Rb2Ag3Cl5", "space_group": "C2/m", "property": "effective masses", "method": {"name": "r²SCAN+rVV10 without spin–orbit coupling or phonons, as the bare bands' conductivity masses, averaged over each edge's carriers at 300 K", "program": "The DFT code and BoltzTraP2 26.3.1", "known_error": "In our tests against HSE06 with spin–orbit coupling, r²SCAN's mean masses were 8% off for the electrons of 12 semiconductors and 13% off for the holes of nine, which were mostly too light."}, "notes": ["A carrier's mass is the harmonic mean over directions.", "The distance to the next band is the least at one k-point, among the states within 0.1 eV of the edge.", "Values are capped at 50 mₑ. A heavier mass is only rough, and the interpolation's noise can make it far too light.", "Coordinates of k are in the reciprocal axes of the conventional cell.", "The remaining notes are on the crystal's structure and ground state.", "r²SCAN+rVV10 puts Cu's and Ag's filled d levels too high, so such a compound's gap is typically 1 to 2 eV too narrow, and can close."], "structure": {"cell": {"a": 14.592, "b": 4.235, "c": 9.035, "beta": 112.69}, "sites": [["Rb", "4i", 0.1702, 0, 0.7099], ["Ag", "2a", 0, 0, 0], ["Ag", "4i", 0.4383, 0, 0.7398], ["Cl", "2d", 0, 0.5, 0.5], ["Cl", "4i", 0.1691, 0, 0.3293], ["Cl", "4i", 0.3831, 0, 0.0412]], "relaxed_in": "r²SCAN+rVV10", "starting_structure": "a calculated one from the Alexandria database"}, "values": {"electron_mass_mₑ": 0.46, "electron_masses_by_direction_mₑ": {"along b": 0.41, "at 14° from the normal to the bc plane": 0.46, "at 14° from c": 0.54}, "electron_density_of_states_mass_mₑ": 0.45, "effective_density_of_conduction_states_at_300_K_per_cm3": 7.7e+18, "conduction_bottom_at": "Γ", "distance_to_the_next_conduction_band_eV": 1.87, "hole_mass_mₑ": 2.5, "hole_masses_by_direction_mₑ": {"along c": 0.89, "along b": 16, "normal to the bc plane": "over 50"}, "hole_density_of_states_mass_mₑ": 7.8, "effective_density_of_valence_states_at_300_K_per_cm3": 5.4e+20, "valence_top_at": "zone-boundary point k = (0.5, 0.5, −0.5)", "distance_to_the_next_valence_band_eV": 0.09}, "ground_state": {"method": "r²SCAN+rVV10", "program": "dft", "energy_above_hull_meV_per_atom": 3, "magnetic_order": "none"}, "notes_on_the_results": {"notes": ["Holes, whose edge lies at the zone-boundary point k = (0.5, 0.5, −0.5): 0.89 mₑ along c, 15.8 along b and over 240 normal to the bc plane, with a harmonic mean of 2.51. Their density-of-states mass, with all bands and valleys, is 7.78 mₑ. At the edge's own wavevector, the next band lies 0.64 eV lower. Among the states within 0.1 eV of the edge, that vertical distance falls to about 0.09 eV."]}, "run_times": {"this_property": ["r²SCAN+rVV10 single point with band energies, 5 runs (10 atoms, 36 k-points): from 11 s (bands at 265 k-points) to 21 s (bands at 320 k-points) on 16 vCPUs (Intel Xeon), summing to 79 s.", "r²SCAN+rVV10 single point with band energies, 2 runs (10 atoms, 36 k-points): 12 s (bands at 1 k-point) and 34 s (bands at 35 k-points) on 4 vCPUs (Intel Xeon).", "BoltzTraP2, band interpolation and Boltzmann transport (10 atoms, 5 bands, 617 irreducible k-points): 29 s on 4 vCPUs (AMD EPYC).", "Together these used 26 vCPU-minutes."]}}